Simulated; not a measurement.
{"formula": "Na3AlTe3", "space_group": "P2_1/c", "property": "spin–orbit splittings at the band edges", "method": {"name": "r²SCAN with spin–orbit coupling", "program": "dft", "known_error": "In our tests on 11 semiconductors with no atom heavier than tellurium, r²SCAN's split-off energies were typically 5% under the measured ones (in Carrier and Wei, arXiv:cond-mat/0403409), while its gaps are usually too narrow, and its spin splittings have had only one test against measurement (Sakano et al., arXiv:1205.3005)."}, "notes": ["The bands, and so the gap, were made self-consistent with spin–orbit coupling, with no atom moved.", "The crystal has an inversion, which with time reversal keeps every level twofold, so no band's spins are split.", "Coordinates of k are in the reciprocal axes of the conventional cell.", "The remaining notes are on the crystal's structure and ground state.", "The gap in r²SCAN+rVV10 is typically 20 to 30% too narrow, by our tests."], "structure": {"cell": {"a": 7.985, "b": 7.659, "c": 16.028, "beta": 119.23}, "sites": [["Na", "4e", 0.0533, 0.0184, 0.276], ["Na", "4e", 0.28, 0.5017, 0.6049], ["Na", "4e", 0.3192, 0.0035, 0.5971], ["Al", "4e", 0.3335, 0.6398, 0.4169], ["Te", "4e", 0.0386, 0.7426, 0.9237], ["Te", "4e", 0.3449, 0.2101, 0.9258], ["Te", "4e", 0.3432, 0.7386, 0.266]], "relaxed_in": "r²SCAN+rVV10", "starting_structure": "a measured one from the Crystallography Open Database"}, "values": {"r²SCAN_gap_without_the_coupling_eV": 2.55, "r²SCAN_gap_with_the_coupling_eV": 2.46, "valence_top_at": "near k = (0.38, 0, −0.25)", "conduction_bottom_at": "near k = (0.35, 0.4, −0.33)", "valence_spin_splitting_meV": 0, "valence_spin_splitting_coefficient_α_eV_Å": 0, "conduction_spin_splitting_meV": 0, "conduction_spin_splitting_coefficient_α_eV_Å": 0}, "ground_state": {"method": "r²SCAN+rVV10", "program": "dft", "energy_above_hull_meV_per_atom": 0, "magnetic_order": "none"}, "notes_on_the_results": {"notes": ["Without the coupling, neither edge is a threefold level that lies clear of the other bands, so no split-off energy is given."]}, "run_times": {"this_property": ["r²SCAN single point (28 atoms, 12 k-points): 15 s on 4 vCPUs (AMD EPYC).", "r²SCAN single point (28 atoms, 48 k-points): 15 s on 16 vCPUs (AMD EPYC).", "r²SCAN single point with band energies, 4 runs (28 atoms, 12 k-points): from 13 s (bands at 28 k-points) to 27 s (bands at 45 k-points) on 16 vCPUs (AMD EPYC), summing to 90 s.", "r²SCAN+SOC single point with band energies (28 atoms, 12 k-points, with a search for the band edges over many further k-points): 31 s on 16 vCPUs (AMD EPYC).", "Together these used 37 vCPU-minutes."]}}